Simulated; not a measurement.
{"formula": "LaV2O6(IO3)", "space_group": "Pbcm", "property": "point defect", "of": {"defect": "O vacancy", "site": ["O", "4d", 0.4773, 0.9953, 0.25]}, "method": {"name": "r²SCAN supercell at one k-point, searched from several starting structures in PBEsol, corrected for its size, and set against HSE06's band edges", "program": "VASP 6.6.1, with our DFT code for the band edges and the permittivity, and pydefect 0.10.1 for the correction", "known_error": "Seven anion vacancies' levels were 0.6 eV from measured ones on average; formation energies were 0.5 eV off for Schottky and Frenkel pairs, nearly all in halides, and a like calculation of neutral oxygen vacancies was 0.8 eV off."}, "notes": ["The remaining notes are on the crystal's structure and ground state.", "In our tests on thirteen oxides of pentavalent V, the gap in r²SCAN was from 13% narrower than the measured one to 30% wider, and more often wider."], "caution": "Some of these results are doubtful; see the notes after them.", "values": {"host_band_gap_eV": 3.95, "stable_charges": [2, 1, 0, -1], "transition_levels": [{"charges": "+2/+1", "above_valence_band_eV": 1.71, "below_conduction_band_eV": 2.24}, {"charges": "+1/0", "above_valence_band_eV": 1.98, "below_conduction_band_eV": 1.98}, {"charges": "0/-1", "above_valence_band_eV": 3.23, "below_conduction_band_eV": 0.72}], "formation_energy_with_fermi_level_at_valence_band_top_eV": {"+2": -1.94, "+1": -0.23, "0": 1.75, "-1": 4.98}, "formation_energy_with_fermi_level_in_mid_gap_eV": 1.75, "growth_for_these_energies": {"chemical_potentials_from_elements_at_0_K_eV": {"O": 0.0}, "in_equilibrium_with": ["solid LaVO₄ from the Materials Project", "solid V₂O₅ from our own calculations"]}, "unpaired_electrons": {"+2": 0, "+1": 1, "0": 0, "-1": 1}, "capture_of_a_carrier": {"charge_before": 1, "captures": "electron", "zero_phonon_line_eV": 1.98, "relaxation_energy_eV": 0.76, "mean_phonon_energy_meV": 60, "huang_rhys_factor": 12.6, "classical_barrier_to_nonradiative_capture_eV": 0.49, "emission_peak_if_radiative_eV": 1.22, "emission_width_at_300_K_eV": 0.55}}, "structure": {"cell": {"a": 7.105, "b": 14.63, "c": 7.285}, "sites": [["La", "4d", 0.1521, 0.0485, 0.25], ["V", "4c", 0.4726, 0.25, 0], ["V", "4d", 0.1789, 0.7711, 0.25], ["I", "4d", 0.2961, 0.4421, 0.25], ["O", "4c", 0.7442, 0.25, 0], ["O", "4d", 0.0095, 0.6951, 0.25], ["O", "4d", 0.0833, 0.8735, 0.25], ["O", "4d", 0.4619, 0.7768, 0.25], ["O", "4d", 0.4773, 0.9953, 0.25], ["O", "8e", 0.1761, 0.5082, 0.0718], ["O", "8e", 0.3404, 0.1591, 0.0416]], "relaxed_in": "r²SCAN", "starting_structure": "a measured one from the Crystallography Open Database"}, "ground_state": {"method": "r²SCAN", "program": "our DFT code", "energy_above_hull_meV_per_atom": 0, "magnetic_order": "none"}, "notes_on_the_results": {"notes": ["Charges from +2 to −2 were calculated, in a supercell of 104 atoms whose images lie 10.2 Å apart. There, at one mean-value k-point, away from Γ, VASP relaxed ten defect structures with PBEsol, and then, with r²SCAN, the best at each charge that the defect held. A relaxation stops, often at its first step in the second functional, once it is predicted to gain under 4 meV more in the first or 8 meV in the second, and that gain is counted. One that runs out of steps may have up to 50 meV left. The size correction (after Kumagai and Oba) uses a static permittivity of 12 to 22 by axis. Of three sites it is on the one that is lowest at a charge of +2, by 1.41 and 2.09 eV in PBEsol. Its other charges were started only there, and on another site its levels may differ. Of the seven sites that O has, only three were calculated.", "Aligned by the mean electrostatic potential, HSE06's valence-band top lies 0.61 eV below r²SCAN's, and its conduction-band bottom 0.55 eV above r²SCAN's, whose gap is 2.80 eV with the supercell's settings. These values leave out spin–orbit coupling, which hardly changes the ground state's gap. Unless it is said below, a deep level stays put while those edges move, so its depth changes by that edge's shift.", "At a charge of +2, its nearest I (at first 1.79 Å away) moves about 0.6 Å outwards. At a charge of +1, with one unpaired electron and 85% of the atoms' spin on one I and two O, its nearest I (at first 1.79 Å away) moves about 0.1 Å outwards. At a charge of 0, its nearest I (at first 1.79 Å away) moves about 0.15 Å inwards. At a charge of −1, with one unpaired electron and 72% of the atoms' spin on two V, its nearest I (at first 1.79 Å away) moves about 0.2 Å inwards.", "By these energies the crystal can't form from I₂ and O₂ at 1000 K and 1 bar (−1.06 eV for I and −1.10 eV for O), so the growth that needs the least of those gases is taken, whether or not it is the best.", "At a charge of +1 the defect can capture an electron from the conduction-band bottom, which frees 1.98 eV. The atoms then move, by 3.4 amu^½ Å in mass-weighted distance, and give 0.76 eV to phonons, so the emission peaks at 1.22 eV. Of that relaxation, 0.24 eV is the correction for the cell's size, mostly for the ions' polarisation beyond it. The motion and its forces are only those within the cell. By the forces that set off that motion, the phonons' mean energy is 60 meV, and so the Huang–Rhys factor is 13. That makes the band 0.50 eV wide at half its height in the cold, and 0.55 eV at 300 K. The two states' parabolas cross 0.49 eV up, which is the classical barrier to capture without light. Any error in HSE06's gap passes into these energies. Stiff modes rule the phonons' mean energy, so the Huang–Rhys factor is a lower bound. The electron is taken from its band's edge, though by this method it first traps itself in this crystal, by 0.63 eV, which would lower the zero-phonon line by as much. In our tests in GaN, this method's emission peaks were 0.15 to 0.9 eV too low.", "With the Fermi level less than 0.97 eV above the valence-band top its energy is below zero, so it would form until it had pushed the Fermi level back.", "By this method, the last electron at a charge of −1 is bound hardly more deeply, if at all, than one that traps itself in the perfect crystal, which gains 0.63 eV with its self-interaction avoided. So it may belong or pass to the host, and that charge may not be stable. In such a compound of V, HSE06's gap may be too wide as well as too narrow, and the levels' depths err with it. The edges' error also passes into the formation energies of charged states, and of those with a shallow or localised carrier."]}, "run_times": {"this_property": ["Our DFT code, r²SCAN single point (52 atoms, 18 k-points): 28 s on 4 vCPUs (AMD EPYC).", "Our DFT code, HSE06 single point with band energies (52 atoms, 18 k-points, bands at 1 k-point): 7.7 min on 32 vCPUs (AMD EPYC).", "Our DFT code, r²SCAN single point with band energies (52 atoms, 24 k-points, bands at 4 k-points): 16 s on 16 vCPUs (AMD EPYC).", "Our DFT code, r²SCAN DFPT Γ-point phonons, permittivity and Born charges with their ground state (52 atoms, 24 k-points, further k-points of its own for the field's response): 6.4 min on 16 vCPUs (AMD EPYC).", "pydefect, finite-size charge corrections, 13 runs: 2 to 5 s each on 4 vCPUs, summing to 42 s.", "Its runs, timed or not, include those on the perfect crystal, and any on an element, but not those behind its hull of competing phases."]}}